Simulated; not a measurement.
{"material": "amorphous SiO₂/largely crystalline HfO₂ with an oxide layer of 50% Gd and 50% Ho", "family": "dipole layers between amorphous silica and largely crystalline hafnia", "design": {"dopant": "Ho", "codopant": "Gd", "share": 50}, "added_cations_1e14_per_cm2": {"Gd": 3.63, "Ho": 3.63}, "method": "Learned potentials made this structure. NEP89 quenched the two films, and PET-MAD relaxed them, and then, with every mass set to 25 u, melted the middle of the stack at 5000 K, held it at 3200 K for 4.5 ps, cooled it to 1400 K in 9 ps and then to 100 K, and relaxed it. r²SCAN in VASP at 420 eV (PAW, Γ point, dipole correction) then relaxed it for up to 12 steps, towards 0.12 eV/Å. Atoms tagged 0 stayed where the potentials put them, and those tagged 2 moved as one body. A threshold shift is the vacuum step of a blank, which is the same stack with a layer of HfO₂, less this stack's. The learned potential is poor for open 4f shells, so it melted Y in place of Gd, and only the DFT relaxation tells the two apart. There Gd is trivalent, with its 4f electrons held in the core, so their levels are left out of the gap. The learned potential is poor for open 4f shells, so it melted Y in place of Ho, and only the DFT relaxation tells the two apart. There Ho is trivalent, with its 4f electrons held in the core, so their levels are left out of the gap. Our DFT code has no PAW file of Eu, Gd or Yb with 4f in the core, so VASP calculated these cells. The undoped ones are our DFT code's.", "check_against_measurements": "This method missed its check: for six elements, differences between mean shifts were 0.32 V off, where 0.25 was allowed and predicting no change gives 0.44. That supports a large change's direction, and not its size. The other quantities are unchecked. Measured with Gd alone, in other stacks: about −0.35 V from a cap of unknown dose, though +0.11 V without the gate's silicon overlayer (Caraveo-Frescas et al., Applied Physics Letters, 2012). No measured shift was compared for Ho.", "limits": "There is no silicon channel, gate metal or fixed charge, and the layer was put at the interface by hand. The potentials have no explicit long-range electrostatics. PET-MAD's energies favour large dipoles more than r²SCAN's do, so it probably exaggerates differences between layers. The slab's free faces can set its gap. The melt's height is fixed by an assumed volume for each oxide, which the added thickness mostly repeats.", "note": "This is one small glass. Its step scatters from glass to glass by 0.6 to 1.2 V, depending on the layer, so only the mean of many is a prediction. A state's shares are of its weight inside VASP's PAW spheres, and another division would give other shares.", "caution": "Some of these results are doubtful; see the notes after them.", "zero_of_the_shifts": "The blank only adds HfO₂ to HfO₂, which should shift nothing, yet its vacuum step lies 0.26 ± 0.05 V from that of the stack with no layer, for an unknown cause. So the zero of these shifts is unsure by about that much, and those from the blank were mostly more negative than the measured ones.", "threshold_shift_of_all_cells_V": {"mean": -0.358, "standard_error": 0.07, "cells": 127, "mean_from_the_stack_with_no_layer": -0.099}, "r2SCAN": {"vacuum_step_hafnia_less_silica_eV": -1.342, "slab_gap_eV": 3.882, "highest_filled_state_shares": {"O": 0.92, "Si": 0.0, "Hf": 0.02, "Gd": 0.03, "Ho": 0.02}, "lowest_empty_state_shares": {"O": 0.15, "Si": 0.0, "Hf": 0.85, "Gd": 0.0, "Ho": 0.0}, "threshold_shift_V": 0.24, "largest_force_left_eV_per_angstrom": 0.213, "dopants": {"Gd": {"effective_coordination_number": 5.04, "oxygen_bond_angstrom": 2.307, "share_of_its_oxygens_on_Si": 0.53, "share_of_its_oxygens_on_Hf": 0.37}, "Ho": {"effective_coordination_number": 4.61, "oxygen_bond_angstrom": 2.222, "share_of_its_oxygens_on_Si": 0.5, "share_of_its_oxygens_on_Hf": 0.33}}, "Si_O_Si_bridges": 40, "oxygens_on_one_Si": 16, "O_O_bonds": 0}, "structure_from_the_learned_potentials": {"cell_angstrom": [10.5, 10.5, 29.0], "elements": "O Si O Si O O Si Si O Si O Si O O O O Si O O O O Si Si O O O Si O O O O O Si O O O O Si O O O O Si O O Si Si Si O O O Si O O Si O O O O O O Si Si O O O O O Si Si Si Si O O O O O Hf O Hf O Hf O O O O Hf O O O Hf O O O Hf Hf O O O O O Hf O O O Hf O O O O O Hf Hf Hf Hf Hf Hf O O Hf O O O O Hf Hf O Hf O O Hf O Hf O O O O Hf Hf Hf O O O O O Gd Gd O O Ho O O Gd O Ho Gd O O Ho O O Ho O O", "tags": "11000111100000111010100001100110101010001001010000001100100111111111110012121112111122121221121111122122122212211212212221221212222211112212121111111111111111111111", "positions_angstrom": [[1.907, 9.184, 16.419], [7.528, 3.734, 10.62], [5.775, 4.204, 5.39], [0.482, 7.724, 6.033], [7.397, 4.171, 7.399], [2.719, 3.626, 9.779], [5.448, 10.267, 10.959], [4.216, 7.63, 11.668], [7.847, 7.1, 14.329], [7.151, 4.893, 5.953], [1.87, 5.605, 8.268], [2.647, 4.184, 8.278], [4.549, 8.046, 6.291], [10.038, 4.964, 7.264], [7.068, 2.635, 9.507], [7.044, 5.144, 10.051], [6.371, 6.529, 9.66], [0.224, 9.252, 5.488], [7.58, 7.638, 9.553], [6.677, 8.81, 7.404], [4.1, 10.353, 10.01], [1.114, 0.074, 5.941], [10.056, 5.0, 5.633], [2.691, 8.866, 8.194], [0.391, 0.531, 7.309], [9.323, 6.197, 12.157], [1.994, 3.351, 11.201], [0.072, 7.45, 7.608], [1.223, 1.496, 5.16], [10.187, 6.022, 9.74], [9.888, 0.113, 11.998], [8.544, 4.627, 5.129], [2.796, 9.384, 9.738], [0.797, 4.043, 5.153], [1.16, 1.986, 11.24], [3.434, 2.932, 5.444], [6.712, 10.012, 9.885], [5.918, 7.465, 6.922], [4.088, 4.281, 7.543], [10.306, 6.548, 5.151], [3.617, 6.886, 12.911], [8.363, 1.619, 7.494], [0.286, 5.98, 8.289], [1.002, 4.65, 11.584], [2.669, 10.062, 5.994], [6.422, 2.752, 15.952], [9.507, 0.617, 8.117], [7.537, 9.067, 8.749], [5.611, 6.534, 8.214], [2.092, 7.518, 5.981], [8.942, 9.605, 8.221], [4.738, 3.371, 6.347], [7.014, 3.338, 12.095], [9.849, 1.138, 9.599], [7.131, 2.637, 7.884], [1.788, 3.089, 7.406], [7.401, 3.036, 14.689], [5.706, 2.26, 7.117], [6.842, 6.506, 5.985], [1.892, 3.328, 15.419], [5.611, 0.937, 12.07], [0.338, 0.655, 10.804], [0.521, 2.454, 15.332], [5.149, 8.984, 12.021], [3.103, 3.438, 12.334], [3.012, 8.087, 10.671], [5.27, 6.755, 10.798], [1.413, 10.094, 10.19], [1.655, 9.933, 14.952], [10.011, 5.22, 11.114], [1.808, 2.898, 5.769], [3.081, 8.616, 6.628], [0.268, 0.217, 18.247], [2.049, 9.014, 23.867], [9.046, 2.638, 19.328], [5.549, 9.011, 23.863], [2.061, 0.145, 20.19], [0.204, 6.511, 19.712], [9.005, 8.168, 16.902], [3.8, 2.614, 23.43], [1.888, 2.656, 19.728], [3.691, 1.736, 19.609], [7.414, 10.353, 18.221], [6.294, 7.764, 18.735], [3.802, 4.084, 22.039], [7.302, 4.082, 22.048], [5.624, 4.083, 18.474], [2.058, 6.57, 23.812], [7.703, 10.163, 13.816], [0.299, 4.086, 22.051], [7.299, 2.609, 23.434], [8.987, 7.866, 19.783], [5.61, 0.103, 20.099], [9.049, 6.57, 23.819], [3.84, 6.567, 19.646], [0.266, 1.586, 19.77], [0.517, 8.867, 14.376], [7.348, 5.238, 18.323], [2.075, 5.793, 20.158], [2.053, 3.762, 23.859], [7.304, 1.357, 21.848], [5.448, 9.51, 18.21], [3.808, 6.612, 21.853], [0.292, 1.36, 21.853], [0.084, 5.489, 17.998], [5.552, 5.201, 22.336], [0.297, 9.332, 22.054], [7.302, 6.61, 21.857], [7.022, 2.525, 17.509], [3.798, 9.332, 22.047], [9.048, 3.761, 23.867], [9.147, 4.127, 17.73], [3.436, 4.344, 16.319], [3.801, 7.863, 23.44], [2.109, 9.638, 18.357], [0.299, 7.865, 23.447], [9.05, 5.202, 22.343], [3.898, 3.035, 18.032], [5.551, 1.318, 23.799], [7.3, 7.862, 23.444], [3.798, 1.357, 21.848], [9.024, 0.19, 20.237], [7.302, 9.329, 22.049], [5.551, 6.568, 23.813], [9.226, 9.366, 18.464], [0.298, 2.614, 23.437], [5.667, 2.649, 19.893], [5.55, 10.446, 22.33], [0.302, 6.612, 21.862], [9.048, 9.013, 23.871], [2.048, 10.449, 22.336], [5.547, 3.76, 23.86], [7.424, 6.556, 19.825], [3.679, 8.391, 18.926], [9.091, 5.34, 20.254], [10.152, 2.785, 16.686], [2.048, 1.322, 23.804], [9.048, 10.449, 22.337], [7.318, 1.374, 19.621], [2.053, 5.202, 22.337], [3.791, 0.336, 18.103], [9.046, 1.319, 23.81], [5.408, 1.656, 15.23], [5.548, 5.496, 20.224], [3.102, 10.117, 14.264], [8.86, 5.003, 14.086], [5.318, 10.037, 14.364], [5.628, 4.147, 16.383], [5.687, 8.969, 16.284], [5.054, 2.931, 13.194], [0.779, 8.111, 18.641], [2.483, 6.012, 15.921], [8.438, 1.541, 13.144], [8.547, 5.215, 16.177], [7.223, 7.049, 16.341], [0.617, 7.116, 16.172], [0.876, 0.86, 15.218], [4.148, 4.412, 14.469], [9.127, 8.532, 13.294], [0.268, 5.936, 14.425], [4.211, 5.568, 18.01], [2.29, 5.352, 13.67], [9.157, 3.841, 10.832], [10.059, 2.84, 14.047]]}, "structure_after_r2SCAN": {"cell_angstrom": [10.5, 10.5, 29.0], "elements": "O Si O Si O O Si Si O Si O Si O O O O Si O O O O Si Si O O O Si O O O O O Si O O O O Si O O O O Si O O Si Si Si O O O Si O O Si O O O O O O Si Si O O O O O Si Si Si Si O O O O O Hf O Hf O Hf O O O O Hf O O O Hf O O O Hf Hf O O O O O Hf O O O Hf O O O O O Hf Hf Hf Hf Hf Hf O O Hf O O O O Hf Hf O Hf O O Hf O Hf O O O O Hf Hf Hf O O O O O Gd Gd O O Ho O O Gd O Ho Gd O O Ho O O Ho O O", "tags": "11000111100000111010100001100110101010001001010000001100100111111111110012121112111122121221121111122122122212211212212221221212222211112212121111111111111111111111", "positions_angstrom": [[2.164, 8.949, 16.325], [7.562, 3.72, 10.651], [5.775, 4.204, 5.39], [0.482, 7.724, 6.033], [7.397, 4.171, 7.399], [2.751, 3.584, 9.755], [5.51, 10.168, 10.942], [4.274, 7.518, 11.641], [8.129, 6.955, 14.343], [7.151, 4.893, 5.953], [1.87, 5.605, 8.268], [2.647, 4.184, 8.278], [4.549, 8.046, 6.291], [10.038, 4.964, 7.264], [7.116, 2.636, 9.512], [7.171, 5.135, 10.016], [6.405, 6.481, 9.642], [0.224, 9.252, 5.488], [7.569, 7.635, 9.548], [6.677, 8.81, 7.404], [4.148, 10.285, 10.028], [1.114, 0.074, 5.941], [10.056, 5.0, 5.633], [2.691, 8.866, 8.194], [0.391, 0.531, 7.309], [9.504, 6.213, 12.186], [2.058, 3.281, 11.181], [0.072, 7.45, 7.608], [1.223, 1.496, 5.16], [10.189, 5.951, 9.737], [10.018, -0.025, 11.961], [8.544, 4.627, 5.129], [2.849, 9.32, 9.741], [0.797, 4.043, 5.153], [1.241, 1.911, 11.212], [3.434, 2.932, 5.444], [6.756, 10.023, 9.86], [5.918, 7.465, 6.922], [4.088, 4.281, 7.543], [10.306, 6.548, 5.151], [3.711, 6.802, 12.919], [8.363, 1.619, 7.494], [0.286, 5.98, 8.289], [1.087, 4.578, 11.568], [2.669, 10.062, 5.994], [6.742, 2.483, 15.886], [9.507, 0.617, 8.117], [7.537, 9.067, 8.749], [5.611, 6.534, 8.214], [2.092, 7.518, 5.981], [8.942, 9.605, 8.221], [4.738, 3.371, 6.347], [6.972, 3.302, 12.088], [9.892, 1.112, 9.605], [7.131, 2.637, 7.884], [1.788, 3.089, 7.406], [7.822, 2.796, 14.732], [5.706, 2.26, 7.117], [6.842, 6.506, 5.985], [2.225, 3.056, 15.338], [5.742, 0.788, 12.075], [0.415, 0.586, 10.771], [0.825, 2.222, 15.225], [5.263, 8.84, 11.941], [3.211, 3.335, 12.283], [3.074, 8.007, 10.653], [5.286, 6.588, 10.782], [1.47, 10.028, 10.159], [1.909, 9.7, 14.854], [10.107, 5.191, 11.138], [1.808, 2.898, 5.769], [3.081, 8.616, 6.628], [0.664, -0.046, 18.164], [2.458, 8.728, 23.76], [9.425, 2.344, 19.213], [5.958, 8.726, 23.756], [2.457, -0.144, 20.09], [0.606, 6.251, 19.637], [9.351, 7.974, 16.846], [4.209, 2.328, 23.322], [2.28, 2.357, 19.645], [4.072, 1.428, 19.521], [7.798, 10.033, 18.2], [6.62, 7.424, 18.692], [4.211, 3.798, 21.931], [7.711, 3.796, 21.94], [5.963, 3.77, 18.396], [2.467, 6.285, 23.704], [7.918, 9.949, 13.747], [0.708, 3.8, 21.944], [7.708, 2.324, 23.327], [9.345, 7.547, 19.672], [5.999, -0.205, 20.03], [9.458, 6.284, 23.712], [4.25, 6.285, 19.558], [0.656, 1.306, 19.673], [0.789, 8.639, 14.248], [7.719, 4.859, 18.281], [2.479, 5.535, 20.069], [2.462, 3.476, 23.752], [7.713, 1.071, 21.74], [5.816, 9.203, 18.187], [4.217, 6.326, 21.746], [0.701, 1.074, 21.746], [0.49, 5.247, 17.934], [5.961, 4.915, 22.228], [0.706, 9.046, 21.946], [7.712, 6.324, 21.749], [7.282, 2.176, 17.446], [4.207, 9.046, 21.939], [9.457, 3.475, 23.76], [9.546, 3.913, 17.681], [3.754, 4.079, 16.26], [4.21, 7.577, 23.333], [2.486, 9.362, 18.249], [0.708, 7.579, 23.34], [9.459, 4.916, 22.236], [4.256, 2.723, 17.952], [5.96, 1.032, 23.692], [7.709, 7.576, 23.336], [4.208, 1.071, 21.74], [9.442, -0.086, 20.15], [7.711, 9.043, 21.942], [5.96, 6.282, 23.706], [9.638, 9.094, 18.429], [0.707, 2.328, 23.33], [6.04, 2.333, 19.809], [5.96, 10.16, 22.223], [0.711, 6.327, 21.754], [9.457, 8.727, 23.764], [2.457, 10.163, 22.229], [5.956, 3.474, 23.753], [7.811, 6.219, 19.729], [4.031, 8.083, 18.792], [9.505, 5.05, 20.157], [10.481, 2.584, 16.592], [2.457, 1.036, 23.697], [9.457, 10.163, 22.23], [7.704, 1.093, 19.519], [2.462, 4.916, 22.23], [4.185, 0.029, 18.026], [9.455, 1.033, 23.703], [5.721, 1.444, 15.094], [5.935, 5.179, 20.135], [3.369, 9.893, 14.202], [9.118, 4.797, 14.065], [5.604, 9.775, 14.318], [5.955, 3.873, 16.314], [6.051, 8.724, 16.267], [5.117, 2.698, 13.121], [1.136, 7.875, 18.6], [2.78, 5.73, 15.883], [8.598, 1.366, 13.101], [8.964, 5.094, 16.178], [7.578, 6.888, 16.322], [0.875, 6.864, 16.089], [1.128, 0.619, 15.117], [4.431, 4.217, 14.411], [9.372, 8.34, 13.247], [0.569, 5.681, 14.329], [4.546, 5.248, 17.949], [2.566, 5.162, 13.662], [9.184, 3.825, 10.978], [10.369, 2.621, 13.946]]}, "notes_on_the_results": {"known_limit": "Where our DFT code holds a lanthanide's 4f shell in the core, it uses pslibrary's PAW files with an added f projector. That projector was set by agreement with VASP, so a repeat in VASP isn't wholly independent. "}, "run_times": ["melt and quench of 2 cells with the learned potential PET-MAD, 64 runs (164 atoms): 2,110 to 5,670 s each on 4 vCPUs (AMD EPYC, Intel Xeon).", "r²SCAN relaxation in VASP, 128 runs (164 atoms): 1,532 to 10,243 s each on 16 vCPUs (AMD EPYC, Intel Xeon).", "HSE06 single point in VASP, 4 runs (164 atoms): 1,679 to 2,540 s each on 16 vCPUs (AMD EPYC, Intel Xeon)."]}